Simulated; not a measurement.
{"formula": "Sr2CaMg", "space_group": "P4mm", "property": "surface energy and work function", "of": {"face": "(1 0 0)", "termination": "half a plane of SrCa, with SrMg at 2.07 Å beneath it as cut"}, "method": {"name": "r²SCAN on a slab", "program": "dft", "known_error": "In our r²SCAN tests, work functions were 0.2 eV too low on average and up to 0.7 (37 faces of 16 crystals), and five elements' mean surface energies within 21% of measurement; compounds' are untested."}, "notes": ["The surface stress is rough: in our test on one face of a metal, it went from 0.8 to 1.9 N/m with the mesh and the thickness.", "The cut leaves half of one plane on each side, and a face that ends in a whole plane can have very different values.", "The slab is bare and stoichiometric. A learned potential (PET-OMat) chose its cut and starting positions, from which r²SCAN relaxed it. A reconstruction may have been missed, and no other thickness was tried."], "structure": {"cell": {"a": 4.15, "c": 10.137}, "sites": [["Sr", "1a", 0, 0, 0], ["Sr", "1b", 0.5, 0.5, 0.321], ["Ca", "1a", 0, 0, 0.6069], ["Mg", "1b", 0.5, 0.5, 0.7844]], "relaxed_in": "r²SCAN", "starting_structure": "a calculated one from the Alexandria database", "slab": {"atoms": 32, "thickness_A": 16.6, "surface_cell": {"a": 4.15, "b": 20.27, "gamma": 90.0}}}, "values": {"surface_energy_J_per_m2": 0.54, "work_function_eV": 2.8, "tensile_surface_stress_averaged_over_directions_N_per_m": 0.2, "outer_atoms_move_out_from_slab_middle_A": {"Sr": -0.1, "Ca": -0.2}}, "ground_state": {"method": "r²SCAN", "program": "dft", "energy_above_hull_meV_per_atom": 38, "magnetic_order": "none"}, "notes_on_the_results": {"notes": ["The cut breaks 9.5 Sr–Sr (4.15 to 4.38 Å), 4.8 Ca–Mg (3.44 Å), 4.8 Sr–Ca (4.12 Å), 4.8 Sr–Mg (3.66 Å) and 2.4 Ca–Ca (4.15 Å) bonds per nm², for the two new faces together.", "Another cut of this face gives 0.54 J/m², as the mean of its two sides."]}, "run_times": {"this_property": ["The learned potential PET-OMat, first guess at the structure, which DFT may not use (4 atoms): 10 s on 4 vCPUs (AMD EPYC).", "The learned potential PET-OMat, screening and relaxations of candidate slabs, 3 runs (at most 112 atoms): from 42 s (1 face) to 2.2 min (14 faces) on 16 vCPUs (AMD EPYC), summing to 3.7 min.", "r²SCAN relaxation in a fixed cell, 5 runs (cell with vacuum): from 9 s (8 atoms, 81 k-points, 4 steps) to 1.8 min (32 atoms, 18 k-points, 5 steps) on 16 vCPUs, summing to 4.5 min.", "r²SCAN single point, 4 runs: from 46 s (8 atoms, 196 k-points, cell with vacuum) to 58 s (4 atoms, 1,190 k-points) on 4 vCPUs (Intel Xeon), summing to 3.3 min.", "r²SCAN single point, 6 runs: from 16 s (8 atoms, 672 k-points) to 2.3 min (32 atoms, 42 k-points, cell with vacuum) on 16 vCPUs, summing to 5.4 min.", "Together these used 3.9 vCPU-hours.", "These runs were for 5 cuts of its faces together."]}}